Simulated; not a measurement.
{"formula": "Mn3Al10", "space_group": "P6_3/mmc", "property": "dilute substitutional solute", "of": {"solute": "La"}, "method": {"name": "r²SCAN supercell, relaxed in a fixed cell and corrected for its strain", "program": "dft", "known_error": "In pure non-magnetic metals, plain r²SCAN missed 22 measured heats of solution by 0.13 eV on average and up to 0.5, 32 changes of volume by 0.6 Å³ and up to 3.8, with transition metals' the worst, and 18 bindings with a vacancy by 0.07 eV and up to 0.2, and all three heats at saturation were 0.3 to 0.7 eV too high; no compound was checked; no magnet was checked in this functional."}, "notes": ["One atom of La took the place of one of Al or Mn in an antiferromagnetic supercell of 78 atoms that repeats every 10.9 Å, and the atoms were relaxed in the fixed cell. Each of four unlike sites was calculated.", "An element's sites are numbered in the order in which the structure lists them.", "The remaining notes are on the crystal's structure and ground state.", "r²SCAN can give a metal moments that are too large, or that the real one lacks, and can choose the wrong order."], "values": {"replaces": "Al", "site": ["Al", "12k", 0.2041, 0.4082, 0.5632], "heat_of_solution_from_its_element_eV": 1.08, "chemical_potential_of_the_replaced_atom_for_that_heat_from_its_element_eV": -0.1, "heat_of_solution_at_saturation_eV": 2.71, "change_of_volume_Å3_per_solute_atom": 23.5}, "structure": {"cell": {"a": 7.517, "c": 7.864}, "sites": [["Mn", "6h", 0.1173, 0.2346, 0.25], ["Al", "2a", 0, 0, 0], ["Al", "6h", 0.4574, 0.9148, 0.25], ["Al", "12k", 0.2041, 0.4082, 0.5632]], "relaxed_in": "r²SCAN", "starting_structure": "a calculated one from the Materials Project"}, "ground_state": {"method": "r²SCAN", "program": "dft", "energy_above_hull_meV_per_atom": 0, "magnetic_order": "antiferromagnetic"}, "notes_on_the_results": {"notes": ["Its heat of solution on Al3 is 1.08 eV, counted from double hcp La (space group P6_3/mmc). That is for the growth of the host that favours the solute most, with a chemical potential, counted from the element at 0 K, of −0.10 eV for Al, in equilibrium with solid Mn₃Al₅ from Alexandria. The heat would be 2.53 eV on Al2, 4.14 eV on Al1 and 4.46 eV on Mn, in the growth that favours each. So those differences needn't be site preferences. The La prefers the site of Al3 to that of Mn by 3.72 eV where the host is grown poorest in Al, and the site of Al3 to that of Mn by 3.28 eV where it is poorest in Mn. At saturation the heat on Al3 is 2.71 eV, with chemical potentials, counted from the elements at 0 K, of −1.63 eV for La and −0.10 eV for Al, in equilibrium with solid LaMn₂Al₁₀ (structure by analogy) and solid Mn₃Al₅ from Alexandria. That heat depends on how stable solid LaMn₂Al₁₀ and solid Mn₃Al₅ really are, for which only a predicted structure was used. The higher the heat at saturation, the less dissolves.", "With the La on Al3, relaxing moves the nearest atoms: 10 Al by between 0.04 Å inwards and 0.35 Å outwards; 3 Mn by 0.09 Å outwards on average. The La ends 0.44 Å off the site, and as nearest neighbours has 10 Al at 2.88 to 3.12 Å and 3 Mn at 3.06 to 3.11 Å. By the cell's stress and the host's bulk modulus, each atom of La would swell the crystal by 23.5 Å³, or 159% of a mean atom's volume. For the fixed cell's strain, 0.10 eV has been taken off its energy there. For a large misfit, larger cells changed the heats by up to 0.2 eV in our three tests, and may change them by more. The La itself has next to no moment. The cell has a net moment of 0.40 μB.", "On Al2 the La would change the volume by +26.1 Å³, and has 2 Mn at 2.60 Å and 10 Al at 2.90 to 3.08 Å. On Al1 it would change the volume by +19.6 Å³, and has 6 Mn at 2.55 Å and 6 Al at 2.91 Å. On Mn it would change the volume by +33.1 Å³, and has 2 Mn at 2.66 Å and 10 Al at 2.69 to 2.98 Å.", "No site between the atoms was calculated. Each cell was relaxed again after the La had been pushed 0.3 Å off its place, so that no symmetry could hold it. That gained no more than 0.02 eV. A lower form may still have been missed. Zero-point motion and the entropy of vibrations are left out."]}, "run_times": {"this_property": ["Choice of a supercell: 2 s on 16 vCPUs (AMD EPYC).", "r²SCAN single point (26 atoms, 525 k-points, spin-polarised): 10 s on one H100 GPU.", "r²SCAN single point, 6 runs (spin-polarised): from 2.6 min (26 atoms, 525 k-points) to 8.7 min (78 atoms, 175 k-points) on 16 vCPUs (AMD EPYC), summing to 29 min.", "r²SCAN relaxation in a fixed cell, 12 runs (78 atoms, 3×3×3 k-mesh, spin-polarised): from 74 s (4 steps) to 2.9 min (6 steps) on 16 vCPUs (AMD EPYC), summing to 27 min.", "Together these used 15 vCPU-hours and 10 s of an H100.", "Its runs, timed or not, include those on the perfect crystal, but not any shared ones behind its elements' energies and its competing phases."]}}